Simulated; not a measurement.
{"material": "ZrO2 with La on 6.25% of the cation sites and H on 3.12% of the anion sites, stress-free", "wanted": "its permittivity, stiffness and piezoelectric constants", "series": ["ZrO2 with 2 La on cation sites and 2 X on anion sites, in a cell of 32 formula units, stress-free: the element X changes", "Fluorite oxides with 2 La on cation sites and 2 H on anion sites, in a cell of 32 formula units, stress-free: the host changes", "ZrO2 with 2 X on cation sites and 2 H on anion sites, in a cell of 32 formula units, stress-free: the element X changes", "ZrO2 with n La on cation sites and n H on anion sites, in a cell of 32 formula units, stress-free: the number n changes"], "method": "Plane-wave PAW DFT in our DFT code, at 0 K, in a neutral periodic cell of 32 formula units, Zr30La2O62H2, with a smooth cutoff centred at 570 eV (510 in HSE06). Structures were searched with the learned potential PET-MAD, and relaxed on the forces of r²SCAN+rVV10. The cations are in one fixed quasi-random arrangement. Vacancies and guest anions are on the lowest sites that a search of each stress-free phase found. The search for the tetragonal phase leans against forms in which Hf and Zr lose their eighth bond, so such a form can lie lower. The cell's edges are relaxed and its angles held, but for the monoclinic one. Values in r²SCAN, PBEsol, LDA and HSE06 are each relaxed again in that functional, on its own lattice. Gaps are between the last filled and the first empty level on four k-points that include Γ, after a search for lower electronic states. Optical permittivities and Born charges are by perturbation theory, on k-points that our DFT code refines. The ions' harmonic response, the stiffness and the Berry phases are by finite differences on the k-point (¼, ¼, ¼), and in HSE06 on those four points.", "definitions": "Permittivities are relative and at fixed strain, stiffnesses are at fixed field, and piezoelectric constants are the proper ones. All are those of one domain, with no part from moving walls, hopping defects or a change of phase. Axes 1, 2 and 3 are x, y and z, which lie along or near each cell's a, b and c. In the polar phase a is the long axis, and c points along the polarisation as counted from the fluorite structure. The tetragonal phase has a cell like the fluorite's, and its fourfold axis is that of its largest shift, which is usually a. d33f is along c, with the plane across it clamped. A mean is a third of the trace. The effective polar frequency is that at which one vibration with all the Born charges' strength would give the ions' part of the permittivity. The shifts are means along axis 3, for a field or a strain along it, and linearity is tested only there. Coordinations are Hoppe's effective ones.", "known_errors": ["Mean errors of r²SCAN+rVV10 against measurements at room temperature, with marks that were set beforehand: monoclinic and polar fluorites' static permittivity, 17% on 4 values (mark 25%); bulk yttria-stabilised zirconia's static permittivity, 21% on 4 values (mark 20%) and 44% on 1 change with doping, which misses; doped tetragonal and cubic films' static permittivity, 41% on 6 values (mark 25%), which misses; yttria-stabilised zirconia's optical permittivity, 9% on 1 value (mark 10%).", "For HfO2 and its alloys alone, the sizes were off by these amounts: static permittivity −31 to +145% (8 values).", "For ZrO2 and its alloys alone, the sizes were off by these amounts: static permittivity −11 to +27% (6 values); optical permittivity +9% (1 value).", "Laboratories differ by up to about half on these permittivities. Stiffnesses, piezoelectric constants, strained films and uncompensated vacancies weren't checked against measurements.", "Against denser k-meshes, in one or two doped cells, the semilocal permittivities, stiffnesses and e33 moved by 0.2% at most, and the shears' e by under 2%, but the one k-point splits tetragonal HfO2's two equal principal values by up to 6%.", "In 16 polar cells VASP, along our DFT code's patterns of shifts, differed on average by 2.9% in the ions' part of ε33, 3.7% in e33 and 0.6% in C33.", "In 3 doped hafnias, the standard deviation between two or three quasi-random arrangements was 0 to 2% in the monoclinic phase's mean static permittivity, 1 to 5% in the polar one's, 18 to 39% in the tetragonal one's and 7 to 43% in e33.", "In 5 doped zirconias, the standard deviation between two or three quasi-random arrangements was 0 to 1% in the monoclinic phase's mean static permittivity, 1 to 10% in the polar one's, 2 to 7% in the tetragonal one's and 3 to 32% in e33."], "phases": {"polar orthorhombic (Pca2₁)": {"mean_static_permittivity": {"r²SCAN+rVV10": 25.2, "r²SCAN": 26.0, "PBEsol": 26.5, "LDA": 24.7, "HSE06": 25.1}, "static_permittivity_11_22_33": {"r²SCAN+rVV10": [21.5, 26.6, 27.5], "r²SCAN": [22.0, 27.8, 28.3], "PBEsol": [22.6, 28.6, 28.3], "LDA": [21.3, 26.4, 26.5], "HSE06": [21.2, 26.7, 27.3]}, "mean_optical_permittivity": {"r²SCAN+rVV10": 5.05, "r²SCAN": 5.02, "PBEsol": 5.5, "LDA": 5.49, "HSE06": 4.67}, "e33_C_per_m2": {"r²SCAN+rVV10": -1.67, "r²SCAN": -1.48, "PBEsol": -1.56, "LDA": -1.78, "HSE06": -1.4}, "e31_C_per_m2": {"r²SCAN+rVV10": -1.68, "r²SCAN": -1.94, "PBEsol": -1.55, "LDA": -1.2, "HSE06": -2.03}, "e32_C_per_m2": {"r²SCAN+rVV10": -1.81, "r²SCAN": -1.79, "PBEsol": -1.68, "LDA": -1.62, "HSE06": -1.7}, "e15_C_per_m2": {"r²SCAN+rVV10": -0.26, "r²SCAN": -0.33, "PBEsol": -0.26, "LDA": -0.17, "HSE06": -0.36}, "e24_C_per_m2": {"r²SCAN+rVV10": 0.64, "r²SCAN": 0.64, "PBEsol": 0.68, "LDA": 0.68, "HSE06": 0.55}, "d33_pm_per_V": {"r²SCAN+rVV10": -3.0, "r²SCAN": -2.1, "PBEsol": -2.8, "LDA": -3.9, "HSE06": -1.8}, "d31_pm_per_V": {"r²SCAN+rVV10": -2.8, "r²SCAN": -4.3, "PBEsol": -2.6, "LDA": -0.8, "HSE06": -4.9}, "d32_pm_per_V": {"r²SCAN+rVV10": -2.9, "r²SCAN": -2.7, "PBEsol": -2.8, "LDA": -2.7, "HSE06": -2.3}, "d15_pm_per_V": {"r²SCAN+rVV10": -3.2, "r²SCAN": -4.3, "PBEsol": -3.4, "LDA": -2.0, "HSE06": -4.8}, "d24_pm_per_V": {"r²SCAN+rVV10": 7.5, "r²SCAN": 7.6, "PBEsol": 8.6, "LDA": 8.1, "HSE06": 6.4}, "d33f_pm_per_V": {"r²SCAN+rVV10": -4.84, "r²SCAN": -4.24, "PBEsol": -4.62, "LDA": -5.14, "HSE06": -3.84}, "C11_C22_C33_GPa": {"r²SCAN+rVV10": [344, 360, 350], "r²SCAN": [322, 360, 354], "PBEsol": [334, 351, 342], "LDA": [370, 368, 352], "HSE06": [318, 376, 369]}, "C23_C13_C12_GPa": {"r²SCAN+rVV10": [122, 104, 137], "r²SCAN": [122, 96, 126], "PBEsol": [122, 106, 136], "LDA": [130, 122, 156], "HSE06": [126, 93, 125]}, "C44_C55_C66_GPa": {"r²SCAN+rVV10": [85, 81, 113], "r²SCAN": [83, 75, 108], "PBEsol": [79, 76, 107], "LDA": [84, 85, 116], "HSE06": [86, 74, 108]}, "Hill_bulk_and_shear_moduli_GPa": {"r²SCAN+rVV10": [197, 100], "r²SCAN": [191, 98], "PBEsol": [195, 95], "LDA": [211, 101], "HSE06": [193, 100]}, "gap_eV": {"r²SCAN+rVV10": 4.29, "r²SCAN": 4.31, "PBEsol": 3.76, "LDA": 3.75, "HSE06": 5.4}, "lattice_constants_A": {"r²SCAN+rVV10": [5.295, 5.09, 5.121], "r²SCAN": [5.311, 5.102, 5.135], "PBEsol": [5.279, 5.08, 5.108], "LDA": [5.234, 5.045, 5.068], "HSE06": [5.295, 5.087, 5.121]}, "what_explains_them_in_r²SCAN+rVV10": {"volume_per_cation_site_A3": 34.5, "density_g_per_cm3": 6.029, "by_element": {"La": {"coordination": 7.0, "bond_A": 2.375, "bader_charge_e": 2.13, "mean_born_charge_e": 4.19, "shift_against_O_pm_per_MV_per_cm": 1.11, "shift_against_O_pm_per_percent_of_strain": -2.23}, "Zr": {"coordination": 6.7, "bond_A": 2.145, "bader_charge_e": 2.68, "mean_born_charge_e": 5.35, "shift_against_O_pm_per_MV_per_cm": 0.93, "shift_against_O_pm_per_percent_of_strain": -1.14}, "O": {"coordination": 3.3, "bond_A": 2.151, "bader_charge_e": -1.35, "mean_born_charge_e": -2.69}, "H": {"coordination": 2.9, "bond_A": 2.113, "bader_charge_e": -0.62, "mean_born_charge_e": -0.96, "shift_against_O_pm_per_MV_per_cm": -0.47, "shift_against_O_pm_per_percent_of_strain": 1.5}}, "largest_shear_stress_that_the_held_shape_leaves_GPa": 0.6, "anions'_mean_polar_shift_A": 0.28, "vacancies'_and_guest_anions'_sites": [{"what": "H", "bonded_sites": ["La", "Zr", "Zr"], "nearest_dopant_A": 2.0}, {"what": "H", "bonded_sites": ["La", "Zr", "Zr"], "nearest_dopant_A": 2.0}], "effective_polar_frequency_per_cm": 305, "ions'_part_of_the_permittivity_33": {"linear": 22.5, "between fields of ±1 MV/cm": 22.6}, "with_the_ions_clamped": {"e33_C_per_m2": 0.61, "C33_GPa": 404}, "ions'_part_of_e33_C_per_m2": {"linear": -2.27, "between strains of ±0.5%": -2.28}}}, "tetragonal (P4₂/nmc)": {"mean_static_permittivity": {"r²SCAN+rVV10": 50.1, "r²SCAN": 62.4, "PBEsol": 52.8, "LDA": 40.0, "HSE06": 58.0}, "static_permittivity's_principal_values": {"r²SCAN+rVV10": [20.6, 61.0, 68.6], "r²SCAN": [20.5, 75.0, 91.6], "PBEsol": [22.3, 62.5, 73.6], "LDA": [23.0, 43.8, 53.1], "HSE06": [20.9, 67.8, 85.3]}, "mean_optical_permittivity": {"r²SCAN+rVV10": 5.09, "r²SCAN": 5.06, "PBEsol": 5.58, "LDA": 5.59, "HSE06": 4.73}, "Hill_bulk_and_shear_moduli_GPa": {"r²SCAN+rVV10": [185, 66]}, "gap_eV": {"r²SCAN+rVV10": 4.26, "r²SCAN": 4.28, "PBEsol": 3.65, "LDA": 3.59, "HSE06": 5.27}, "lattice_constants_A": {"r²SCAN+rVV10": [5.225, 5.112, 5.126], "r²SCAN": [5.251, 5.124, 5.136], "PBEsol": [5.198, 5.099, 5.113], "LDA": [5.131, 5.059, 5.078], "HSE06": [5.227, 5.108, 5.119]}, "share_of_Hf_and_Zr_with_eight_bonds_of_those_that_vacancies_allow": {"r²SCAN+rVV10": 0.9, "r²SCAN": 0.9, "PBEsol": 0.93, "LDA": 0.93, "HSE06": 0.83}, "what_explains_them_in_r²SCAN+rVV10": {"volume_per_cation_site_A3": 34.23, "density_g_per_cm3": 6.077, "by_element": {"La": {"coordination": 7.8, "bond_A": 2.406, "bader_charge_e": 2.14, "mean_born_charge_e": 4.19, "shift_against_O_pm_per_MV_per_cm": 1.63}, "Zr": {"coordination": 6.6, "bond_A": 2.15, "bader_charge_e": 2.69, "mean_born_charge_e": 5.42, "shift_against_O_pm_per_MV_per_cm": 2.33}, "O": {"coordination": 3.3, "bond_A": 2.161, "bader_charge_e": -1.35, "mean_born_charge_e": -2.73}, "H": {"coordination": 2.8, "bond_A": 2.135, "bader_charge_e": -0.61, "mean_born_charge_e": -0.98, "shift_against_O_pm_per_MV_per_cm": 0.8}}, "largest_shear_stress_that_the_held_shape_leaves_GPa": 0.2, "anions'_mean_tetragonal_shift_along_a_b_c_A": [0.26, 0.0, 0.06], "vacancies'_and_guest_anions'_sites": [{"what": "H", "bonded_sites": ["La", "Zr", "Zr", "Zr"], "nearest_dopant_A": 2.1}, {"what": "H", "bonded_sites": ["Zr", "Zr", "Zr", "Zr"], "nearest_dopant_A": 4.3}], "effective_polar_frequency_per_cm": 207, "ions'_part_of_the_permittivity_33": {"linear": 55.8, "between fields of ±1 MV/cm": 55.8}}}, "monoclinic (P2₁/c)": {"mean_static_permittivity": {"r²SCAN+rVV10": 20.5, "r²SCAN": 20.9, "PBEsol": 21.3, "LDA": 20.0, "HSE06": 20.0}, "static_permittivity's_principal_values": {"r²SCAN+rVV10": [16.9, 21.5, 23.0], "r²SCAN": [17.3, 21.9, 23.3], "PBEsol": [17.6, 22.2, 24.0], "LDA": [16.6, 20.9, 22.7], "HSE06": [16.9, 20.9, 22.2]}, "mean_optical_permittivity": {"r²SCAN+rVV10": 4.9, "r²SCAN": 4.85, "PBEsol": 5.31, "LDA": 5.31, "HSE06": 4.51}, "Hill_bulk_and_shear_moduli_GPa": {"r²SCAN+rVV10": [154, 85]}, "gap_eV": {"r²SCAN+rVV10": 4.21, "r²SCAN": 4.21, "PBEsol": 3.66, "LDA": 3.67, "HSE06": 5.34}, "lattice_constants_A": {"r²SCAN+rVV10": [5.299, 5.156, 5.262], "r²SCAN": [5.345, 5.182, 5.256], "PBEsol": [5.309, 5.157, 5.238], "LDA": [5.248, 5.113, 5.21], "HSE06": [5.342, 5.179, 5.228]}, "what_explains_them_in_r²SCAN+rVV10": {"angles_deg": [90.0, 90.0, 98.5], "volume_per_cation_site_A3": 35.54, "density_g_per_cm3": 5.852, "by_element": {"La": {"coordination": 6.6, "bond_A": 2.34, "bader_charge_e": 2.12, "mean_born_charge_e": 4.21, "shift_against_O_pm_per_MV_per_cm": 0.67}, "Zr": {"coordination": 6.7, "bond_A": 2.142, "bader_charge_e": 2.67, "mean_born_charge_e": 5.28, "shift_against_O_pm_per_MV_per_cm": 0.6}, "O": {"coordination": 3.4, "bond_A": 2.15, "bader_charge_e": -1.34, "mean_born_charge_e": -2.66}, "H": {"coordination": 2.9, "bond_A": 2.089, "bader_charge_e": -0.62, "mean_born_charge_e": -0.95, "shift_against_O_pm_per_MV_per_cm": -0.04}}, "vacancies'_and_guest_anions'_sites": [{"what": "H", "bonded_sites": ["La", "Zr", "Zr"], "nearest_dopant_A": 2.1}, {"what": "H", "bonded_sites": ["La", "Zr", "Zr"], "nearest_dopant_A": 2.1}], "effective_polar_frequency_per_cm": 343, "ions'_part_of_the_permittivity_33": {"linear": 16.5, "between fields of ±1 MV/cm": 16.5}}}}, "changes": {"from": "ZrO2, stress-free", "the polar phase's mean static permittivity": {"r²SCAN+rVV10": 0.2, "r²SCAN": 0.2, "PBEsol": 0.1, "LDA": 0.2, "HSE06": 0.3, "methods_agree_on_the_sign": "too close to tell"}, "the polar phase's e33, in C/m²": {"r²SCAN+rVV10": -0.01, "r²SCAN": 0.0, "PBEsol": 0.0, "LDA": 0.0, "HSE06": 0.01, "methods_agree_on_the_sign": "too close to tell"}, "the polar phase's d33 with its plane clamped, in pm/V": {"r²SCAN+rVV10": -0.41, "r²SCAN": -0.34, "PBEsol": -0.33, "LDA": -0.38, "HSE06": -0.28, "methods_agree_on_the_sign": "yes"}, "the tetragonal phase's mean static permittivity": {"r²SCAN+rVV10": 1.4, "r²SCAN": 5.6, "PBEsol": 1.3, "LDA": -0.2, "HSE06": 5.7, "methods_agree_on_the_sign": "too close to tell"}, "the monoclinic phase's mean static permittivity": {"r²SCAN+rVV10": 0.7, "r²SCAN": 0.8, "PBEsol": 0.7, "LDA": 0.5, "HSE06": 0.8, "methods_agree_on_the_sign": "yes"}}, "r²SCAN+rVV10_structure_of_the_polar_phase": {"cell_A": [[10.59, 0.0, 0.0], [0.0, 10.181, 0.0], [0.0, 0.0, 10.241]], "fractional_positions": {"La": "0.9941 0.0038 0.9943; 0.7537 0.5011 0.7473", "Zr": "0.9854 0.9896 0.5005; 0.0178 0.7551 0.7473; 0.0170 0.7568 0.2481; 0.9854 0.4897 0.9998; 0.9855 0.4908 0.4972; 0.0133 0.2609 0.7459; 0.0148 0.2653 0.2581; 0.7626 0.9891 0.7438; 0.7671 0.9918 0.2524; 0.7357 0.7664 0.0082; 0.7360 0.7599 0.4950; 0.7665 0.4918 0.2480; 0.7318 0.2583 0.9999; 0.7335 0.2535 0.4966; 0.4826 0.9922 0.0019; 0.4833 0.9886 0.5000; 0.5091 0.7625 0.7520; 0.5149 0.7577 0.2491; 0.4861 0.4911 0.0036; 0.4866 0.4875 0.5024; 0.5130 0.2513 0.7495; 0.5156 0.2571 0.2510; 0.2616 0.9891 0.7526; 0.2654 0.9897 0.2529; 0.2369 0.7530 0.0002; 0.2345 0.7558 0.4998; 0.2665 0.4893 0.7485; 0.2679 0.4913 0.2533; 0.2398 0.2651 0.0013; 0.2360 0.2549 0.4996", "O": "0.8568 0.8508 0.8677; 0.8847 0.8503 0.6216; 0.8684 0.8559 0.3746; 0.8772 0.8471 0.1301; 0.9441 0.5924 0.8242; 0.8252 0.5935 0.5451; 0.9384 0.5845 0.3083; 0.8115 0.5856 0.0573; 0.8744 0.3398 0.8801; 0.8865 0.3513 0.6168; 0.8658 0.3545 0.3731; 0.8872 0.3569 0.1267; 0.9279 0.0872 0.7856; 0.8112 0.0805 0.5538; 0.9379 0.0891 0.3121; 0.8074 0.0973 0.0789; 0.6110 0.8912 0.8774; 0.6316 0.8853 0.6253; 0.6145 0.8909 0.3759; 0.6324 0.8979 0.1277; 0.5811 0.6444 0.5899; 0.6845 0.6608 0.3157; 0.5678 0.6601 0.0703; 0.6044 0.3807 0.8805; 0.6243 0.3764 0.6162; 0.6175 0.3940 0.3721; 0.6351 0.3930 0.1255; 0.6797 0.1528 0.8227; 0.5682 0.1465 0.5756; 0.6800 0.1579 0.3207; 0.5589 0.1598 0.0723; 0.3652 0.8556 0.8754; 0.3832 0.8544 0.6252; 0.3655 0.8537 0.3749; 0.3873 0.8580 0.1247; 0.4439 0.5887 0.8235; 0.3236 0.5911 0.5725; 0.4358 0.5907 0.3241; 0.3196 0.5892 0.0749; 0.3627 0.3566 0.8745; 0.3831 0.3524 0.6245; 0.3674 0.3556 0.3753; 0.3857 0.3565 0.1260; 0.4248 0.0904 0.8246; 0.3159 0.0895 0.5751; 0.4316 0.0904 0.3243; 0.3056 0.0902 0.0725; 0.1243 0.8785 0.8664; 0.1347 0.8928 0.6215; 0.1161 0.8920 0.3752; 0.1436 0.8820 0.1305; 0.1910 0.6527 0.8207; 0.0723 0.6545 0.5722; 0.1843 0.6560 0.3241; 0.0687 0.6563 0.0698; 0.1183 0.3909 0.8763; 0.1366 0.3903 0.6259; 0.1191 0.3940 0.3771; 0.1371 0.3915 0.1278; 0.1680 0.1465 0.8405; 0.0687 0.1589 0.5647; 0.1831 0.1596 0.3179", "H": "0.6718 0.6821 0.8385; 0.0738 0.1846 0.0875"}}, "run_times": ["one phase's search with PET-MAD, and its r²SCAN+rVV10 relaxations in our DFT code, 6 runs (96 atoms): 547 to 5,123 s each on 8 vCPUs (AMD EPYC, Intel Xeon).", "r²SCAN+rVV10 relaxations and responses to fields and strains, for 3 phases, in our DFT code (96 atoms): 7,049 s on 16 vCPUs (Intel Xeon).", "the phases relaxed again in r²SCAN, in our DFT code, with steps from PET-MAD (96 atoms): 413 s on 8 vCPUs (Intel Xeon).", "r²SCAN relaxations and responses to fields and strains, for 3 phases, in our DFT code (96 atoms): 2,192 s on 16 vCPUs (Intel Xeon).", "the phases relaxed again in PBEsol, in our DFT code, with steps from PET-MAD (96 atoms): 144 s on 8 vCPUs (Intel Xeon).", "PBEsol relaxations and responses to fields and strains, for 3 phases, in our DFT code (96 atoms): 1,889 s on 16 vCPUs (Intel Xeon).", "the phases relaxed again in LDA, in our DFT code, with steps from PET-MAD (96 atoms): 261 s on 8 vCPUs (Intel Xeon).", "LDA relaxations and responses to fields and strains, for 3 phases, in our DFT code (96 atoms): 869 s on 16 vCPUs (AMD EPYC).", "HSE06 relaxations and responses to fields and strains, for 3 phases, in our DFT code (96 atoms): 14,044 s on 16 vCPUs (Intel Xeon)."]}